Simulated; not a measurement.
{"title": "CF₂ inserting into the Ge–Ge dimer bond of (*Ge)₂(*GeH)GeH, on Ge(100)-(2×1), with one H on each dimer atom", "sort": "insertion into a dimer bond", "process": "chemical etching, by neutral molecules or atoms in a vacuum, with no ions, light or solvent", "equation": "(*Ge)₂(*GeH)GeH + CF₂(g) → (*Ge)₂GeH–CF₂–*GeH", "notation": "A star marks an atom that is bound to the rest of the solid, a dot a dangling bond, and (g) one molecule or atom in the gas.", "surface": "Ge(100)-(2×1), with one H on each dimer atom.", "molecules": ["CF₂, difluorocarbene"], "series": [{"series": "An insertion into one of a surface atom's bonds (the surface: Ge(100)-(2×1), with one H on each dimer atom; the site: 1; the bond: to *GeH (a dimer bond); the atom's end groups: H; the atom's bonds to the solid: 3)", "what_changes": "the etchant", "here": "CF₂"}, {"series": "An insertion into one of a surface atom's bonds (the etchant: CF₂; the surface: Ge(100)-(2×1), with one H on each dimer atom; the site: 1; the atom's end groups: H; the atom's bonds to the solid: 3; the kind of bond: one to the solid)", "what_changes": "the bond", "here": "to *GeH (a dimer bond)"}, {"series": "An insertion into one of a surface atom's bonds (the etchant: CF₂; the atom's end groups: H; the atom's bonds to the solid: 3; the kind of bond: one to the solid)", "what_changes": "the surface and its site, and where an atom has unlike bonds the one that breaks", "here": "Ge(100)-(2×1), with one H on each dimer atom; site 1; (*Ge)₂(*GeH)GeH; bond to *GeH (a dimer bond)"}], "method": {"slab": "The slab was cut from the bulk crystal, with 7 atomic layers and an H-capped back. The lowest 2 layers and their H are held. For this record DFT relaxed all but the 32 held atoms of the slab's 80 (Ge₅₆H₂₄), in a periodic cell of 11.31 by 11.31 Å at 90° (1.28 nm²) that is 25 Å high. The cell's sides and the held atoms' places were set beforehand, with our DFT code, another plane-wave PAW code.", "dft": "Plane-wave PAW DFT in VASP 6.6.1, with a cutoff of 500 eV, a 2×2 mesh of k-points shifted from Γ by 0.5 and 0.5 of a step, Gaussian smearing of 0.01 eV and a dipole correction. Each gas is one molecule in a box, at the same cutoff. The PAW datasets are VASP's C_GW_new, F_GW_new, Ge_GW, Ge_d and H_GW, whose projectors are applied in real space on slabs. Of an element's two, the one with the d shell as valence is for its atoms in the bonds that the search named, those that leave, those bound to N, O or F before the step, and a gas's. Structures were converged on r²SCAN+rVV10's own forces, to 0.03 eV/Å unless a doubt says otherwise, by our optimiser, in which a learned potential only chooses the next point. Each energy is then a single point from a fresh start, with its total moment held at a whole number. Where a closed shell on a slab had orbitals that polarise easily, or a narrow gap, a start with opposed moments was tried too, and a triplet if that won, if the gap was narrow or, in r²SCAN+rVV10, if one atom had filled and empty levels close together. A molecule with a small gap was tried at other total moments. Other methods began from r²SCAN+rVV10's moments, and on a slab kept an open shell's total. The lowest state is given, and that search can miss a lower one. The values in HSE06-D3(BJ), rev-vdW-DF2 and RPBE are such single points on r²SCAN+rVV10's structures, and not those methods' own minima or saddles. RPBE has no dispersion term, so can put a state that dispersion binds, as it does a large adsorbed molecule, far too high. Short launches in RPBE start each run, seed its spins, and print the charges of r²SCAN+rVV10's orbitals, which they then hold still. Their energies and forces, of which VASP can warn, aren't used. HSE06's exact exchange is on VASP's coarser grid (PRECFOCK = Fast), which by an estimate puts about 1% of such cases off by 0.02 to 0.05 eV, or over 10% of a small value.", "search": "Paths were searched with the potential PET-MAD (PET-MAD-S 1.6, learned from r²SCAN without spin), with D3(BJ) added. From 1 choice of reacting atoms it relaxed 95 poses with the bonds half made, tried to climb from 2 of them to saddles, and drove the bonds from 10 other starts, and found 10 paths, repeats included. 4 of the lowest paths were then tried in DFT. The record gives one that runs downhill from the gas if there is one, and otherwise the lowest, preferring those without side reactions. Each saddle has a negative curvature in DFT, and was followed down on both sides. A lower path, or another reaction altogether, may exist. Any barrier between the gas and the path's start wasn't searched for in DFT. Beside those counts, a second search from 21 new starts, with another learned potential, offered DFT two further paths. The lowest product was also sought by a second search, from new starts.", "clusters": "A value “on a cluster” is the slab's in HSE06-D3(BJ), plus the named method's less HSE06-D3(BJ)'s on CH14F2Ge9, which is cut from each structure around the reacting atoms, with H on its 12 cut bonds. A gas is its own cluster. Those runs are PySCF's, all-electron and scalar-relativistic (X2C), with density fitting and no counterpoise correction. The functionals are in x2c-TZVPPall with added diffuse functions, and the VV10 and rVV10 terms are evaluated on densities that were converged without them. Whatever the cluster leaves out, such as most of a molecule's binding by dispersion, stays the hybrid's. As a test of the cut, the change from r²SCAN+rVV10 to HSE06-D3(BJ) in the barrier differs by 0.02 eV between cluster and slab, or 4% of that value. In six steps of deposition, ωB97M-V's values on a cluster lay a mean 0.07 eV (6%) from its values on the whole slab in our DFT code, mostly binding more, and 0.19 eV (25%) for one adsorption.", "zero_point_terms": "They are harmonic, from the vibrations of 11 atoms at and around the reacting bonds, with all the others held. DFT's are from central differences of 0.03 Å, which soften the turning of an X–H, so that a free H₂'s or HF's reads up to about 200i cm⁻¹. "}, "known_errors": ["Where 17 saddles from the same search were set against experiments, mostly for small molecules on silicon and metals, r²SCAN+rVV10's energy from the gas was off by 0.38 eV on average (70% of their mean size), and too low in 16. Against seven measured activation energies of eliminations from silanes, halodisilanes and germanes in the gas, r²SCAN+rVV10 with zero-point terms was off by 0.18 eV on average (8%), and missed our mark on the changes between like reactions (0.28 eV off, or about 100% of their mean size). On those molecules ωB97M-V (7%) and CCSD(T) (5%) met our marks. These checks, and any counts of repeated searches, are from calculations in our DFT code, another code. The quickest 26 of 28 steps that were searched afresh in both codes had the same sort of outcome, though in one a search found only a part of the path. Their r²SCAN+rVV10 barriers and other energies differed by a mean 0.018 eV (under 2%), and by at most 0.05 eV but for two reaction energies (0.13 and 0.28 eV), whose searches probably found different products. The other 2 weren't compared.", "In a random 44 steps with a whole barrier, a harder search from another seed moved that by a mean 0.04 eV (3%), and lowered no highest saddle by over 0.05 eV, but in two it found only a barrier 0.3 or 0.5 eV (5 or 48%) higher. Of eight with a partial or stray path, it lowered one by 1.05 eV (75% of those barriers' mean). Of 11 with no barrier, it gave a saddle in one. ", "Energies are electronic ones, extrapolated to no smearing, with no zero-point, thermal or entropy terms and no spin–orbit coupling. They hold for this slab and coverage, and the slab's size wasn't varied for this case."], "reacting_bonds": {"mechanism_searched": "The bond parts, and CF₂ bridges its two atoms.", "site_and_mechanism": "directly", "bonds_to_form": ["Ge49–C81", "Ge52–C81"], "bonds_to_break": ["Ge49–Ge52"]}, "outcome": "One saddle was found on the path.", "values": [{"quantity": "barrier", "definition": "The energy of the saddle less that of the path's start.", "eV": {"r²SCAN+rVV10": 0.58, "HSE06-D3(BJ)": 0.76, "rev-vdW-DF2": 0.51, "RPBE": 0.71, "ωB97M-V on a cluster": 1.11}, "agreement": "The slab's 3 methods with dispersion span 0.25 eV, or 43% of r²SCAN+rVV10's value.", "zero_point_term_to_add_eV": {"r²SCAN+rVV10": 0.02}}, {"quantity": "saddle's energy from the gas", "definition": "The energy of the saddle less that of the reactants apart. It's negative where the saddle lies below the gas's level.", "eV": {"r²SCAN+rVV10": 0.38, "HSE06-D3(BJ)": 0.6, "rev-vdW-DF2": 0.34, "RPBE": 0.83, "ωB97M-V on a cluster": 0.95}, "agreement": "The slab's 3 methods with dispersion agree on the sign, and span 0.26 eV, or 68% of r²SCAN+rVV10's value. RPBE, without dispersion, has the same sign as r²SCAN+rVV10.", "zero_point_term_to_add_eV": {"r²SCAN+rVV10": 0.05}}, {"quantity": "reverse barrier", "definition": "The energy of the saddle less that of the path's end.", "eV": {"r²SCAN+rVV10": 2.53, "HSE06-D3(BJ)": 2.66, "rev-vdW-DF2": 2.36, "RPBE": 2.26, "ωB97M-V on a cluster": 2.89}, "agreement": "The slab's 3 methods with dispersion span 0.30 eV, or 12% of r²SCAN+rVV10's value.", "zero_point_term_to_add_eV": {"r²SCAN+rVV10": -0.05}}, {"quantity": "largest rise", "definition": "Each method's own largest rise from one state to a later one, between the reactants and the products, among the states that it calculated. In r²SCAN+rVV10 it's from the path's start to the saddle.", "eV": {"r²SCAN+rVV10": 0.58, "HSE06-D3(BJ)": 0.76, "rev-vdW-DF2": 0.51, "RPBE": 0.83, "ωB97M-V on a cluster": 1.11}, "agreement": "The slab's 3 methods with dispersion span 0.25 eV, or 43% of r²SCAN+rVV10's value.", "zero_point_term_to_add_eV": {"r²SCAN+rVV10": 0.02}}, {"quantity": "adsorption energy", "definition": "The energy of the path's start less that of the reactants apart. It's negative where the gas binds, before it reacts. Only places near the reacting sites were searched.", "eV": {"r²SCAN+rVV10": -0.2, "HSE06-D3(BJ)": -0.16, "rev-vdW-DF2": -0.16, "RPBE": 0.12, "ωB97M-V on a cluster": -0.16}, "agreement": "The slab's 3 methods with dispersion agree on the sign, and span 0.04 eV, or 20% of r²SCAN+rVV10's value. RPBE, without dispersion, has the opposite sign to r²SCAN+rVV10.", "zero_point_term_to_add_eV": {"r²SCAN+rVV10": 0.03}}, {"quantity": "reaction energy", "definition": "The energy of the path's end less that of the reactants apart. It's negative where the step releases energy. The product is the minimum in which this path ends, and may not be the lowest.", "eV": {"r²SCAN+rVV10": -2.15, "HSE06-D3(BJ)": -2.06, "rev-vdW-DF2": -2.01, "RPBE": -1.43, "ωB97M-V on a cluster": -1.94}, "agreement": "The slab's 3 methods with dispersion agree on the sign, and span 0.14 eV, or 7% of r²SCAN+rVV10's value. RPBE, without dispersion, has the same sign as r²SCAN+rVV10.", "zero_point_term_to_add_eV": {"r²SCAN+rVV10": 0.09}}], "rate_constants": {"about": "log₁₀ of rates in s⁻¹ over one saddle at one site, by harmonic transition-state theory. Each takes its method's energies, and r²SCAN+rVV10's quantum vibrations of the atoms that the zero-point terms cover, with those under 50 cm⁻¹ raised to that. The spread is that of the methods with dispersion. It isn't the whole error, since tunnelling, other paths, anharmonic motion and the other atoms' entropy are left out. None is given where a barrier is too low for the theory, or from a molecule that the method binds by under 3kT. They haven't been checked against measurements, and aren't rates of growth or etching.", "tables": [{"of": "From the gas over the saddle. It's for a free site and an ideal gas at 1 Torr, and holds while adsorbed molecules mostly desorb again. None is given where they would mostly fill the site.", "rates": [{"celsius": 25, "log10_per_second": {"r²SCAN+rVV10": -6.3, "HSE06-D3(BJ)": -10.0, "rev-vdW-DF2": -5.6, "RPBE": -13.9, "ωB97M-V on a cluster": -15.9}, "spread_in_decades": 10.3}, {"celsius": 250, "log10_per_second": {"r²SCAN+rVV10": -3.0, "HSE06-D3(BJ)": -5.1, "rev-vdW-DF2": -2.6, "RPBE": -7.3, "ωB97M-V on a cluster": -8.5}, "spread_in_decades": 5.9}, {"celsius": 600, "log10_per_second": {"r²SCAN+rVV10": -1.1, "HSE06-D3(BJ)": -2.4, "rev-vdW-DF2": -0.9, "RPBE": -3.7, "ωB97M-V on a cluster": -4.4}, "spread_in_decades": 3.5}]}, {"of": "From the path's start over the saddle. The molecule can desorb instead, so this doesn't rank gases by how readily they react.", "rates": [{"celsius": 25, "log10_per_second": {"r²SCAN+rVV10": 1.3, "HSE06-D3(BJ)": -1.8, "rev-vdW-DF2": 2.4, "RPBE": null, "ωB97M-V on a cluster": -7.7}, "spread_in_decades": 10.1}, {"celsius": 250, "log10_per_second": {"r²SCAN+rVV10": 5.5, "HSE06-D3(BJ)": null, "rev-vdW-DF2": 6.2, "RPBE": null, "ωB97M-V on a cluster": null}}]}, {"of": "Backwards from the path's end over the saddle.", "rates": [{"celsius": 25, "log10_per_second": {"r²SCAN+rVV10": -28.9, "HSE06-D3(BJ)": -31.1, "rev-vdW-DF2": -26.0, "RPBE": -24.4, "ωB97M-V on a cluster": -35.0}, "spread_in_decades": 9.0}, {"celsius": 250, "log10_per_second": {"r²SCAN+rVV10": -10.6, "HSE06-D3(BJ)": -11.9, "rev-vdW-DF2": -8.9, "RPBE": -8.0, "ωB97M-V on a cluster": -14.0}, "spread_in_decades": 5.1}, {"celsius": 600, "log10_per_second": {"r²SCAN+rVV10": -0.9, "HSE06-D3(BJ)": -1.6, "rev-vdW-DF2": 0.2, "RPBE": 0.7, "ωB97M-V on a cluster": -2.9}, "spread_in_decades": 3.1}]}]}, "notes": ["A separate search over sites and conformers found no product of this equation alone that lies more than 0.05 eV below this path's."], "states": {"about": "All of these are r²SCAN+rVV10's, unless a key names another method. An atom's number is its place in the cell, and a bonded neighbour is any atom within about 1.3 times the sum of the covalent radii, which at a saddle can be a mere contact. Energies count from the surface before the step, with any arriving gas far away. An imaginary wavenumber is from DFT's curvature along a direction that the optimiser's model gave, so its size is roughly a lower limit. Stiff vibrations are the harmonic ones above 1300 cm⁻¹, of the atoms around the reacting bonds alone. A slab's gap and edges are those of the whole thin slab at its k-points, surface states and underside included, so they aren't the material's own. Those points omit Γ, so they can overstate even the slab's gap, and serve only to compare states. Where a molecule has no bound empty level, its LUMO is a state of its box. The dipole is the whole cell's, and is positive where its positive end is on top. Bader's charges are left out where their basins were doubtful, and on a slab with covalent bonds between like atoms, where their signs can mislead. Hirshfeld's are on another scale, and are usually several times smaller. ", "in_order": [{"state": "the surface before the step", "is": "a minimum", "lengths_Å": {"Ge49–Ge52": 2.5}, "stiff_vibrations_per_cm": [2048, 2055], "bonded_neighbours_Å": {"Ge49": "H73 1.54, Ge42 2.45, Ge41 2.45, Ge52 2.50", "Ge52": "H76 1.54, Ge44 2.45, Ge45 2.45, Ge49 2.50"}, "hirshfeld_charges_e": {"Ge49": 0.06, "Ge52": 0.06}, "gap_eV": {"r²SCAN+rVV10": 1.38, "HSE06-D3(BJ)": 1.74}, "band_edges_from_the_vacuum_eV": {"r²SCAN+rVV10": {"highest_filled": -4.92, "lowest_empty": -3.54}, "HSE06-D3(BJ)": {"highest_filled": -5.11, "lowest_empty": -3.37}}, "dipole_e_Å": -0.02}, {"state": "the arriving gas", "is": "a molecule of CF₂", "bonded_neighbours_Å": {"C81": "F83 1.31, F82 1.31"}, "hirshfeld_charges_e": {"C81": 0.11}, "homo_lumo_gap_eV": {"r²SCAN+rVV10": 4.25, "HSE06-D3(BJ)": 5.7}}, {"state": "the path's start", "is": "a minimum", "energy_eV": -0.2, "lengths_Å": {"Ge49–C81": 3.6, "Ge52–C81": 3.38, "Ge49–Ge52": 2.5}, "stiff_vibrations_per_cm": [2025, 2067], "bonded_neighbours_Å": {"Ge49": "H73 1.54, Ge41 2.45, Ge42 2.45, Ge52 2.50", "Ge52": "H76 1.54, Ge45 2.45, Ge44 2.45, Ge49 2.50", "C81": "F82 1.31, F83 1.31"}, "hirshfeld_charges_e": {"Ge49": 0.05, "Ge52": 0.05, "C81": 0.15}, "gap_eV": {"r²SCAN+rVV10": 1.33, "HSE06-D3(BJ)": 1.75}, "dipole_e_Å": 0.07}, {"state": "the saddle", "is": "a saddle", "energy_eV": 0.38, "lengths_Å": {"Ge49–C81": 2.14, "Ge52–C81": 2.84, "Ge49–Ge52": 2.87}, "angles_deg": {"Ge52–Ge49–C81": 67, "Ge49–Ge52–C81": 44}, "stiff_vibrations_per_cm": [1959, 2017], "bonded_neighbours_Å": {"Ge49": "H73 1.55, C81 2.14, Ge42 2.45, Ge41 2.52, Ge52 2.87", "Ge52": "H76 1.55, Ge44 2.44, Ge45 2.46, Ge49 2.87", "C81": "F82 1.32, F83 1.32, Ge49 2.14"}, "hirshfeld_charges_e": {"Ge49": 0.1, "Ge52": 0.06, "C81": 0.12}, "gap_eV": {"r²SCAN+rVV10": 1.08, "HSE06-D3(BJ)": 1.5}, "dipole_e_Å": -0.03}, {"state": "the path's end", "is": "a minimum", "energy_eV": -2.15, "lengths_Å": {"Ge49–C81": 2.02, "Ge52–C81": 2.02, "Ge49–Ge52": 3.52}, "stiff_vibrations_per_cm": [2054, 2056], "bonded_neighbours_Å": {"Ge49": "H73 1.54, C81 2.02, Ge42 2.43, Ge41 2.43", "Ge52": "H76 1.54, C81 2.02, Ge45 2.43, Ge44 2.43", "C81": "F82 1.39, F83 1.39, Ge49 2.02, Ge52 2.02"}, "hirshfeld_charges_e": {"Ge49": 0.11, "Ge52": 0.12, "C81": 0.04}, "gap_eV": {"r²SCAN+rVV10": 1.47, "HSE06-D3(BJ)": 1.84}, "dipole_e_Å": -0.23}]}, "structures": {"about": "Positions in Å of the reacting groups and the atoms that hold them, with the vacuum along +z. The minima and saddles are r²SCAN+rVV10's. The slab is periodic in its plane, so two bonded atoms may be printed a cell apart.", "the path's start": "Ge41 4.33 4.16 14.02; Ge42 7.16 6.99 14.04; Ge44 6.99 1.50 14.01; Ge45 9.82 4.33 14.04; Ge49 6.18 5.13 15.29; Ge52 7.95 3.36 15.29; H73 5.77 5.50 16.72; H76 8.30 2.94 16.73; C81 8.53 5.28 18.02; F82 7.52 5.17 18.85; F83 9.55 4.78 18.66", "the saddle": "Ge41 4.39 4.16 14.01; Ge42 7.18 7.04 14.05; Ge44 6.96 1.48 14.00; Ge45 9.80 4.33 14.07; Ge49 6.04 5.40 15.46; Ge52 7.96 3.28 15.31; H73 4.96 5.99 16.42; H76 8.41 2.76 16.70; C81 7.30 5.30 17.19; F82 6.83 4.60 18.20; F83 8.62 5.33 17.32", "the path's end": "Ge41 4.29 4.17 14.01; Ge42 7.14 7.03 14.01; Ge44 7.00 1.46 14.01; Ge45 9.85 4.32 14.01; Ge49 5.82 5.50 15.36; Ge52 8.31 3.00 15.37; H73 5.08 6.24 16.49; H76 9.05 2.26 16.49; C81 7.06 4.25 16.36; F82 6.29 3.48 17.20; F83 7.85 5.03 17.20"}, "run_times": ["search for the step's paths with the learned potential PET-MAD and D3(BJ) (83 atoms): 1,173 s on 16 vCPUs (AMD EPYC).", "starts for a second search with the learned potential PET-MAD and D3(BJ) (83 atoms): 222 s on 8 vCPUs (AMD EPYC).", "searches for saddles and their ends with a learned potential, and not DFT (83 atoms): 22 s on one shared H100.", "single points on a second search's paths with the learned potential PET-MAD and D3(BJ) (83 atoms): 43 s on 4 vCPUs (AMD EPYC).", "search for the lowest product with the learned potential PET-MAD and D3(BJ) (83 atoms): 138 s on 16 vCPUs (AMD EPYC).", "first guesses at the step's saddles with the learned potential PET-MAD and D3(BJ) (83 atoms): 141 s on 16 vCPUs (AMD EPYC).", "relaxations with a learned potential, and not DFT (83 atoms): 20 s on one shared H100.", "checks of the proposed structures with the learned potential PET-MAD and D3(BJ) (83 atoms): 24 s on 8 vCPUs (AMD EPYC).", "single points of a molecule or a capped cluster in HSE06-D3(BJ), ωB97M-V, r²SCAN+rVV10, in a triple-zeta basis, in PySCF (23 atoms): 354 s on 16 vCPUs (Intel Xeon).", "single points of a molecule or a capped cluster in HSE06-D3(BJ), ωB97M-V, r²SCAN+rVV10, in a triple-zeta basis, in PySCF (3 atoms): 28 s on 8 vCPUs (AMD EPYC).", "single points of a molecule or a capped cluster in HSE06-D3(BJ), ωB97M-V, r²SCAN+rVV10, in a triple-zeta basis, in PySCF, 3 runs (26 atoms): 229 to 404 s each on 32 vCPUs (AMD EPYC, Intel Xeon)."]}